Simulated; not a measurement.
{"formula": "CsAuAl2Br8", "space_group": "R-3", "property": "Bader charges", "method": {"name": "r²SCAN+rVV10, with Bader's analysis of the density", "program": "our DFT code", "known_error": "In our tests on over 100 crystals, our DFT code's and VASP's mean charges of an element differed by 0.01 e in the median, and by about 0.3 e at most, in perchlorates, where our DFT code's match a calculation with all the electrons."}, "notes": ["Sites are numbered by element in the order of the structure's list, and are given only where an element's atoms differ by 0.05 e or more.", "A Bader charge is not an oxidation state: in a salt it's usually smaller, and in an alloy it also counts how the atoms share the space.", "Our own script averages the atoms' charges, and gives any maximum of the density on a bond between two like atoms of a non-metal or metalloid to those atoms.", "The values leave out spin–orbit coupling.", "The remaining notes are on the crystal's structure and ground state.", "In our tests on compounds of Rh, Ir, Pd, Pt or Au with oxygen or a halogen, the gap in r²SCAN+rVV10 was typically 30 to 50% narrower than HSE06's, which may itself be too wide.", "With spin–orbit coupling a gap in r²SCAN+rVV10 is usually too narrow, so it needn't be nearer the real one than the gap without."], "structure": {"cell": {"a": 6.714, "c": 28.776}, "sites": [["Cs", "3a", 0, 0, 0], ["Au", "3b", 0, 0, 0.5], ["Al", "6c", 0, 0, 0.2495], ["Br", "6c", 0, 0, 0.3297], ["Br", "18f", 0.0144, 0.335, 0.7756]], "relaxed_in": "r²SCAN+rVV10", "starting_structure": "a calculated one from the Alexandria database"}, "values": {"mean_charges_e": {"Cs": 0.86, "Au": 0.38, "Al": 2.35, "Br": -0.74}, "charges_of_unlike_sites_e": {"Br1": -0.8, "Br2": -0.72}, "mean_basin_volumes_Å3": {"Cs": 38.3, "Au": 23.4, "Al": 5.4, "Br": 37.7}}, "ground_state": {"method": "r²SCAN+rVV10", "program": "our DFT code", "energy_above_hull_meV_per_atom": 54, "magnetic_order": "none"}, "run_times": {"this_property": ["Our DFT code, r²SCAN+rVV10 single point with Bader charges (12 atoms, 108 k-points): 16 s on 4 vCPUs (AMD EPYC)."]}}